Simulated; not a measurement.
{"formula": "Cs3KSe4", "space_group": "Immm", "property": "spin–orbit splittings at the band edges", "method": {"name": "r²SCAN with spin–orbit coupling", "program": "dft", "known_error": "In our tests on 11 semiconductors with no atom heavier than tellurium, r²SCAN's split-off energies were typically 5% under the measured ones (in Carrier and Wei, arXiv:cond-mat/0403409), while its gaps are usually too narrow, and its spin splittings have had only one test against measurement (Sakano et al., arXiv:1205.3005)."}, "notes": ["The bands, and so the gap, were made self-consistent with spin–orbit coupling, with no atom moved.", "The crystal has an inversion, which with time reversal keeps every level twofold, so no band's spins are split.", "Coordinates of k are in the reciprocal axes of the conventional cell."], "caution": "The crystal's structure or ground state is in some doubt; see the notes after the results.", "structure": {"cell": {"a": 5.246, "b": 6.433, "c": 19.702}, "sites": [["Cs", "2a", 0, 0, 0], ["Cs", "4j", 0.5, 0, 0.2962], ["K", "2c", 0.5, 0.5, 0], ["Se", "8l", 0, 0.3143, 0.3766]], "relaxed_in": "r²SCAN+rVV10", "starting_structure": "a calculated one from the Alexandria database"}, "values": {"r²SCAN_gap_without_the_coupling_eV": 1.09, "r²SCAN_gap_with_the_coupling_eV": 1.06, "valence_top_at": "near k = (0.15, 0, 0.02)", "conduction_bottom_at": "near k = (0, 0.5, 0)", "valence_spin_splitting_meV": 0, "valence_spin_splitting_coefficient_α_eV_Å": 0, "conduction_spin_splitting_meV": 0, "conduction_spin_splitting_coefficient_α_eV_Å": 0}, "ground_state": {"method": "r²SCAN+rVV10", "program": "dft", "energy_above_hull_meV_per_atom": 76, "magnetic_order": "none"}, "notes_on_the_results": {"notes": ["Without the coupling, neither edge is a threefold level that lies clear of the other bands, so no split-off energy is given.", "The remaining notes are on the crystal's structure and ground state.", "At its size, the gap in r²SCAN+rVV10 is typically 20 to 40% too narrow, by our tests, and can be under half the real one."]}, "run_times": {"this_property": ["r²SCAN single point, 2 runs (8 atoms): 15 s (36 k-points) and 20 s (144 k-points) on 4 vCPUs (Intel Xeon).", "r²SCAN single point with band energies, 2 runs (8 atoms, 36 k-points): 16 s (bands at 29 k-points) and 30 s (bands at 62 k-points) on 4 vCPUs (Intel Xeon).", "r²SCAN+SOC single point with band energies (8 atoms, 36 k-points, with a search for the band edges over many further k-points): 18 s on 16 vCPUs (Intel Xeon).", "Together these used 10 vCPU-minutes."]}}